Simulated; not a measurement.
{"formula": "BaY2Te4", "space_group": "Pnma", "property": "phonon spectrum", "method": {"name": "harmonic phonons by finite displacements in r²SCAN+rVV10", "program": "The DFT code for the forces and phonopy 4.13 for the interpolation, with our own scripts for the force constants and sums", "known_error": "In our tests of r²SCAN on insulators without moments, the highest optical frequency at Γ, without any longitudinal shift, was typically 1.3% from the measured one (91 crystals) and the entropy at 298 K 1.2% (62), with nine in ten within about 6 and 4%, but one soft polar mode was 30% too low."}, "notes": ["The force constants are from frozen waves at 8 distinct wavevectors, on a superlattice that is at least 8 Å across.", "The LO–TO splitting is from Born charges and ε∞ found by perturbation theory with r²SCAN.", "The optical frequencies at Γ are without the shift of the longitudinal modes.", "On a superlattice under 10 Å across the displacements may be off by 5% or more, since it has few of the long waves on which they rest.", "The sums over the modes are given whether or not the crystal survives to each temperature, and leave out anharmonicity and thermal expansion.", "An instability between the calculated wavevectors could be missed, as could a weak one to a uniform strain.", "The Debye temperature is that of a Debye spectrum with the same mean frequency, and can lie far from the usual one, which rests on the sound waves.", "The dispersion's lines are in the reciprocal axes of the conventional cell, and run from Γ up to the wave that doubles the primitive cell. A point with * is interpolated, which is least sure for the lowest branches, and can make a real mode imaginary. At ζ = 0 the longitudinal modes have their shift for that direction. On a superlattice under 10 Å across, a low mode with * can be off by half or more, as one was in our test of HfVGe.", "Wavevectors q are in the reciprocal axes of the conventional cell.", "The values leave out spin–orbit coupling.", "The remaining notes are on the crystal's structure and ground state.", "Without spin–orbit coupling, a narrow gap in r²SCAN+rVV10 of a compound of Sb, Te, Hg or Tl can be too wide as well as too narrow.", "With spin–orbit coupling a gap in r²SCAN+rVV10 is usually too narrow, so it needn't be nearer the real one than the gap without."], "caution": "The crystal's structure or ground state is in some doubt; see the notes after the results.", "structure": {"cell": {"a": 13.708, "b": 4.458, "c": 16.193}, "sites": [["Ba", "4c", 0.2385, 0.25, 0.1695], ["Y", "4c", 0.059, 0.25, 0.3906], ["Y", "4c", 0.0815, 0.25, 0.9036], ["Te", "4c", 0.0914, 0.25, 0.5765], ["Te", "4c", 0.2956, 0.25, 0.8387], ["Te", "4c", 0.3723, 0.25, 0.5292], ["Te", "4c", 0.4726, 0.25, 0.284]], "relaxed_in": "r²SCAN+rVV10", "starting_structure": "a measured one from the Crystallography Open Database"}, "values": {"has_imaginary_modes": false, "highest_frequency_cm-1": 202, "optical_frequencies_at_gamma_cm-1": [31, 34, 35, 38, 40, 42, 44, 48, 48, 50, 50, 53, 54, 55, 56, 57, 58, 64, 66, 67, 70, 71, 74, 74, 75, 76, 76, 80, 84, 84, 85, 88, 92, 93, 94, 94, 96, 97, 97, 98, 99, 100, 100, 100, 102, 103, 103, 104, 105, 112, 119, 119, 120, 126, 128, 130, 130, 130, 130, 131, 133, 138, 138, 138, 138, 145, 147, 148, 150, 155, 158, 163, 163, 174, 175, 179, 180, 181, 187, 190, 190], "highest_longitudinal_frequency_at_gamma_cm-1": 202, "frequencies_at_zone_boundary_cm-1": {"q = (0, 0, 1/2)": [18, 18, 22, 22, 37, 37, 42, 42, 43, 43, 44, 44, 49, 49, 51, 51, 52, 52, 61, 61, 64, 64, 65, 65, 70, 70, 74, 74, 75, 75, 84, 84, 86, 86, 90, 90, 94, 94, 95, 95, 98, 98, 100, 100, 101, 101, 102, 102, 105, 105, 105, 105, 114, 114, 120, 120, 127, 127, 130, 130, 130, 130, 130, 130, 138, 138, 138, 138, 147, 147, 150, 150, 157, 157, 172, 172, 178, 178, 179, 179, 184, 184, 198, 198], "q = (1/2, 0, 0)": [21, 21, 24, 24, 38, 38, 40, 40, 43, 43, 43, 43, 46, 46, 54, 54, 56, 56, 58, 58, 68, 68, 71, 71, 71, 71, 73, 73, 76, 76, 78, 78, 82, 82, 90, 90, 94, 94, 96, 96, 96, 96, 97, 97, 101, 101, 101, 101, 104, 104, 105, 105, 115, 115, 123, 123, 129, 129, 130, 130, 130, 130, 131, 131, 138, 138, 138, 138, 147, 147, 153, 153, 156, 156, 168, 168, 177, 177, 180, 180, 187, 187, 192, 192], "q = (1/2, 0, 1/2)": [29, 29, 29, 29, 31, 31, 34, 34, 48, 48, 51, 51, 51, 51, 52, 52, 54, 54, 54, 54, 65, 65, 69, 69, 69, 69, 72, 72, 74, 74, 75, 75, 88, 88, 90, 90, 94, 94, 95, 95, 96, 96, 98, 98, 101, 101, 104, 104, 105, 105, 108, 108, 116, 116, 119, 119, 128, 128, 130, 130, 130, 130, 132, 132, 138, 138, 138, 138, 150, 150, 150, 150, 160, 160, 163, 163, 179, 179, 179, 179, 189, 189, 193, 193], "q = (1/2, 1/2, 0)": [52, 52, 52, 52, 58, 58, 58, 58, 62, 62, 62, 62, 64, 64, 64, 64, 68, 68, 68, 68, 70, 70, 70, 70, 75, 75, 75, 75, 80, 80, 80, 80, 91, 91, 91, 91, 94, 94, 94, 94, 102, 102, 102, 102, 108, 108, 108, 108, 113, 113, 113, 113, 120, 120, 120, 120, 122, 122, 122, 122, 139, 139, 139, 139, 141, 141, 141, 141, 146, 146, 146, 146, 153, 153, 153, 153, 168, 168, 168, 168, 178, 178, 178, 178], "q = (0, 1/2, 0)": [53, 53, 55, 55, 55, 55, 57, 57, 60, 60, 63, 63, 64, 64, 65, 65, 67, 67, 70, 70, 70, 70, 74, 74, 76, 76, 76, 76, 79, 79, 79, 79, 86, 86, 87, 87, 89, 89, 96, 96, 104, 104, 104, 104, 108, 108, 109, 109, 112, 112, 114, 114, 120, 120, 121, 121, 122, 122, 123, 123, 139, 139, 139, 139, 141, 141, 141, 141, 147, 147, 148, 148, 152, 152, 153, 153, 169, 169, 171, 171, 174, 174, 177, 177], "q = (0, 1/2, 1/2)": [53, 53, 54, 54, 57, 57, 59, 59, 60, 60, 62, 62, 62, 62, 66, 66, 67, 67, 68, 68, 70, 70, 74, 74, 74, 74, 78, 78, 79, 79, 80, 80, 86, 86, 86, 86, 92, 92, 95, 95, 104, 104, 108, 108, 108, 108, 108, 108, 112, 112, 113, 113, 120, 120, 120, 120, 123, 123, 123, 123, 139, 139, 139, 139, 141, 141, 141, 141, 147, 147, 148, 148, 152, 152, 153, 153, 169, 169, 170, 170, 175, 175, 177, 177], "q = (1/2, 1/2, 1/2)": [54, 54, 54, 54, 58, 58, 58, 58, 60, 60, 60, 60, 64, 64, 64, 64, 66, 66, 66, 66, 71, 71, 71, 71, 76, 76, 76, 76, 80, 80, 80, 80, 91, 91, 91, 91, 94, 94, 94, 94, 103, 103, 103, 103, 108, 108, 108, 108, 113, 113, 113, 113, 120, 120, 120, 120, 122, 122, 122, 122, 139, 139, 139, 139, 141, 141, 141, 141, 146, 146, 146, 146, 153, 153, 153, 153, 168, 168, 168, 168, 178, 178, 178, 178]}, "dispersion_cm-1": {"(ζ, 0, 0)": {"ζ = 0": [0, 0, 0, 31, 34, 35, 38, 40, 43, 44, 47, 48, 50, 50, 53, 54, 55, 57, 57, 58, 64, 66, 67, 70, 71, 74, 74, 75, 76, 76, 80, 84, 85, 88, 92, 92, 93, 94, 95, 96, 97, 97, 98, 99, 100, 100, 101, 102, 103, 103, 104, 105, 113, 119, 119, 121, 126, 128, 130, 130, 130, 130, 131, 133, 138, 138, 138, 138, 145, 147, 150, 155, 156, 158, 163, 174, 175, 179, 180, 181, 187, 187, 190, 193], "ζ = 1/4*": [11, 12, 22, 30, 32, 35, 38, 41, 42, 42, 46, 47, 51, 53, 53, 54, 54, 57, 57, 60, 66, 66, 67, 68, 70, 74, 74, 74, 75, 76, 82, 82, 85, 87, 88, 89, 94, 95, 95, 96, 97, 97, 98, 98, 100, 100, 101, 102, 102, 103, 105, 106, 113, 119, 121, 122, 127, 129, 130, 130, 130, 130, 131, 132, 138, 138, 138, 138, 146, 147, 151, 155, 156, 157, 164, 172, 175, 179, 179, 181, 187, 187, 191, 192], "ζ = 1/2": [21, 21, 24, 24, 38, 38, 40, 40, 43, 43, 43, 43, 46, 46, 54, 54, 56, 56, 58, 58, 68, 68, 71, 71, 71, 71, 73, 73, 76, 76, 78, 78, 82, 82, 90, 90, 94, 94, 96, 96, 96, 96, 97, 97, 101, 101, 101, 101, 104, 104, 105, 105, 115, 115, 123, 123, 129, 129, 130, 130, 130, 130, 131, 131, 138, 138, 138, 138, 147, 147, 153, 153, 156, 156, 168, 168, 177, 177, 180, 180, 187, 187, 192, 192]}, "(0, ζ, 0)": {"ζ = 0": [0, 0, 0, 31, 34, 35, 38, 40, 42, 44, 48, 48, 50, 50, 53, 54, 55, 57, 57, 58, 64, 66, 67, 70, 71, 74, 74, 76, 76, 76, 80, 84, 84, 85, 88, 92, 93, 94, 95, 96, 97, 97, 98, 99, 100, 100, 100, 102, 103, 103, 104, 105, 112, 119, 119, 121, 126, 128, 130, 130, 130, 131, 133, 135, 138, 138, 138, 145, 147, 148, 150, 155, 158, 163, 163, 174, 175, 179, 180, 181, 187, 190, 190, 190], "ζ = 1/4*": [37, 41, 44, 46, 48, 48, 52, 53, 54, 56, 57, 57, 58, 59, 62, 62, 65, 66, 67, 68, 68, 70, 70, 72, 75, 75, 79, 80, 81, 85, 85, 87, 87, 87, 88, 89, 90, 95, 95, 95, 96, 96, 98, 98, 101, 103, 104, 104, 105, 108, 108, 109, 111, 113, 117, 119, 120, 123, 124, 124, 142, 142, 143, 144, 144, 145, 146, 147, 150, 150, 153, 155, 159, 159, 160, 164, 165, 166, 167, 169, 170, 173, 176, 184], "ζ = 1/2": [53, 53, 55, 55, 55, 55, 57, 57, 60, 60, 63, 63, 64, 64, 65, 65, 67, 67, 70, 70, 70, 70, 74, 74, 76, 76, 76, 76, 79, 79, 79, 79, 86, 86, 87, 87, 89, 89, 96, 96, 104, 104, 104, 104, 108, 108, 109, 109, 112, 112, 114, 114, 120, 120, 121, 121, 122, 122, 123, 123, 139, 139, 139, 139, 141, 141, 141, 141, 147, 147, 148, 148, 152, 152, 153, 153, 169, 169, 171, 171, 174, 174, 177, 177]}, "(0, 0, ζ)": {"ζ = 0": [0, 0, 0, 31, 34, 35, 38, 40, 42, 44, 47, 48, 50, 50, 53, 54, 55, 57, 57, 58, 64, 66, 67, 70, 71, 74, 74, 75, 76, 76, 80, 84, 85, 86, 88, 92, 93, 94, 95, 96, 97, 97, 98, 99, 100, 100, 102, 103, 103, 104, 105, 105, 112, 119, 120, 121, 126, 128, 130, 130, 130, 130, 131, 133, 138, 138, 138, 138, 147, 147, 148, 150, 158, 163, 163, 174, 175, 178, 180, 181, 182, 190, 190, 202], "ζ = 1/4*": [9, 11, 19, 26, 31, 37, 40, 41, 41, 46, 48, 48, 50, 50, 51, 52, 53, 53, 56, 62, 64, 66, 66, 66, 69, 71, 75, 75, 75, 77, 83, 84, 86, 87, 90, 90, 91, 95, 95, 96, 98, 98, 98, 99, 100, 101, 102, 104, 104, 104, 105, 105, 112, 118, 120, 121, 127, 128, 130, 130, 130, 130, 131, 132, 138, 138, 138, 138, 147, 148, 148, 152, 154, 161, 168, 175, 176, 177, 179, 181, 182, 187, 194, 201], "ζ = 1/2": [18, 18, 22, 22, 37, 37, 42, 42, 43, 43, 44, 44, 49, 49, 51, 51, 52, 52, 61, 61, 64, 64, 65, 65, 70, 70, 74, 74, 75, 75, 84, 84, 86, 86, 90, 90, 94, 94, 95, 95, 98, 98, 100, 100, 101, 101, 102, 102, 105, 105, 105, 105, 114, 114, 120, 120, 127, 127, 130, 130, 130, 130, 130, 130, 138, 138, 138, 138, 147, 147, 150, 150, 157, 157, 172, 172, 178, 178, 179, 179, 184, 184, 198, 198]}}, "density_of_states": {"bin_width_cm-1": 10, "percent_of_modes": [0, 0, 1, 2, 4, 9, 10, 9, 7, 9, 9, 6, 5, 3, 9, 6, 5, 5, 2, 0]}, "mean_frequency_cm-1": 103, "mean_frequency_by_element_cm-1": {"Ba": 78, "Y": 130, "Te": 96}, "debye_temperature_of_the_mean_frequency_K": 198, "widest_gap_cm-1": 0, "zero_point_energy_meV_per_atom": 19.2, "vibrational_free_energy_meV_per_atom": {"50 K": 18, "100 K": 11, "200 K": -19, "298 K": -60, "600 K": -230, "1000 K": -515}, "vibrational_entropy_J_per_K_mol_atoms": {"50 K": 7.8, "100 K": 19.7, "200 K": 35.2, "298 K": 44.8, "600 K": 62.0, "1000 K": 74.7}, "isochoric_heat_capacity_J_per_K_mol_atoms": {"50 K": 13.1, "100 K": 20.5, "200 K": 23.7, "298 K": 24.4, "600 K": 24.8, "1000 K": 24.9}, "isochoric_specific_heat_at_298_K_J_per_g_K": 0.207, "mean_on_site_force_constant_N_per_m": {"Ba": 54, "Y": 99, "Te": 79}, "rms_displacement_along_one_axis_at_298_K_Å": {"Ba": 0.111, "Y": 0.103, "Te": 0.104}, "rms_displacement_along_one_axis_at_0_K_Å": {"Ba": 0.042, "Y": 0.043, "Te": 0.04}, "rms_displacement_by_axis_at_298_K_Å": {"Ba": {"a": 0.117, "b": 0.101, "c": 0.114}, "Y": {"a": 0.107, "b": 0.098, "c": 0.101}, "Te": {"a": 0.105, "b": 0.099, "c": 0.106}}}, "ground_state": {"method": "r²SCAN+rVV10", "program": "dft", "energy_above_hull_meV_per_atom": 0, "magnetic_order": "none"}, "notes_on_the_results": {"notes": ["The zone's boundary is listed only where a wave doubles the cell. The softest mode there has 62% of its kinetic energy on Te, 22% on Y and 16% on Ba, and moves the atoms mostly along a.", "The spectrum has no gap wider than 6 cm⁻¹.", "The remaining notes are on the crystal's structure and ground state.", "The ground state's band edges weren't searched for again with spin–orbit coupling, so its gap with that may be too wide."]}, "run_times": {"this_property": ["r²SCAN+rVV10 single point, 115 runs: from 23 s (28 atoms, 32 k-points) to 2.1 min (56 atoms, 16 k-points) on 16 vCPUs, summing to 2.0 h.", "r²SCAN DFPT permittivity and Born charges with their ground state (28 atoms, 24 k-points, further k-points of its own for the field's response): 2.7 min on 16 vCPUs (AMD EPYC).", "phonopy, phonon spectrum and thermal properties from given force constants (28 atoms): 4 s on 4 vCPUs (AMD EPYC).", "phonopy, phonon density of states from given force constants (28 atoms): 2 s on 4 vCPUs (AMD EPYC).", "phonopy, phonon dispersion from given force constants (28 atoms): 2 s on 4 vCPUs (AMD EPYC).", "Together these used 33 vCPU-hours."]}}